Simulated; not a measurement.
{"material": "NiSb on β-Ga₂O₃(100)", "family": "contacts to zinc oxide and gallium oxide", "design": {"semiconductor": "beta-Ga2O3", "face": "(100)", "contact": "NiSb"}, "name": "NiSb on β-Ga₂O₃(100)", "semiconductor": "beta-Ga2O3", "semiconductor_face": "(100)", "contact": "NiSb", "contact_structure": "NiAs type", "contact_space_group": "P6_3/mmc", "spin": "none, so any magnetic order is left out", "terminating_element": null, "segregated_element": null, "method": "Periodic cells of alternating semiconductor and contact, each with two interfaces and its own orientation of the contact, which takes the strain. The learned potential PET-MAD chose each cell's endings and arrangement. The DFT code then relaxed all but the semiconductor's middle in r²SCAN (PAW, 480 eV). A barrier joins r²SCAN's Fermi level to the bulk's HSE06 band edges through the electrostatic potential in that middle. It and the interface energy are means of the cell's two interfaces. The interface energy is against the bulk semiconductor and the strained contact, whose strain energy is the learned potential's, at the chemical potentials given, which are in the middle of any range that is left free, and against the pure element for any added atoms. That with no reservoir has each cell at the potentials that favour it least, of those that the two crystals allow. A relaxation has settled once its forces are under 0.12 eV/Å and the next step promises under 0.03 eV, or once they are under 0.35 eV/Å and two steps have gained under 0.03 eV.", "check_against_measurements": {"summary": "This method failed its comparison with measurements on such contacts. Against published electron barriers of 28 contacts on ZnO and β-Ga₂O₃, it was 0.57 eV off (root mean square), and 0.28 eV too low on average. The difference between two contacts was 0.75 eV off, which is worse than the 0.25 eV of predicting none, as it makes barriers vary with the metal far more than measured ones do. Compounds and interface energies are unchecked. That comparison came before the search was made to favour stoichiometric faces, and a rerun of most of its cases was still worse than predicting none. The calculated gaps of ZnO and β-Ga₂O₃ are only 2.50 and 4.19 eV, against a measured 3.35 (as quoted in Allen's thesis, University of Canterbury, 2008) and 4.88 (as quoted by Mock et al., Physical Review B 96, 245205, 2017), so hole barriers are probably too low. So these values are this method's, and aren't known to be a real contact's.", "properties": {}}, "notes": ["every interface is clean and at 0 K; the search lets the outer 3 to 4 Å of each crystal mix, which for a reactive metal can take up most or all of the contact, as that may be only 11 Å thick", "the search is short and can miss the lowest arrangement, and the barriers have no image lowering or band bending", "the k-mesh is shifted to leave out the zone's centre, so states at a band's very edge aren't sampled; a negative barrier means that the Fermi level lies in the band, and its size is rough", "in choosing the cells, any more or less O than a stoichiometric face has was priced at whichever end of the semiconductor's range of chemical potentials favours it least"], "caution": "Some of these results are doubtful; see the notes after them.", "electron_barrier_eV": 0.96, "hole_barrier_eV": 3.23, "hse06_band_gap_eV": 4.19, "interface_energy_J_per_m2": 1.27, "interface_energy_with_no_reservoir_J_per_m2": 1.39, "values_are": "means over the cells", "cells_without_a_result": 0, "barrier_standard_error_eV": 0.16, "barrier_standard_error_is": "from the 0.27 eV by which such a contact's cells usually scatter", "chemical_potentials_against_the_elements_eV": {"Ga": -2.61, "O": -1.74, "Ni": -0.25, "Sb": -0.25}, "cells": [{"contact_face": "(10-11)", "contact_strains_percent": [-1.2, -1.5], "area_angstrom2": 70.6, "formula": "Ga64Ni24O96Sb30", "electron_barrier_eV": 1.07, "hole_barrier_eV": 3.11, "interface_energy_J_per_m2": 1.22, "k_mesh": [4, 4, 1], "largest_force_eV_per_angstrom": 0.113, "relaxation_settled": true, "thickest_mixed_layer_angstrom": 0.0, "contact_atoms": 54, "contact_atoms_over_3.6_angstrom_from_the_semiconductors": 46, "structure_from_the_learned_potential": {"lattice_angstrom": [[6.077, 5.808, 0.0], [-6.077, 5.808, 0.0], [3.374, 0.357, 39.775]], "species": ["Ni", "Ni", "Ni", "Sb", "Sb", "Sb", "Ni", "Ni", "Ni", "Sb", "Sb", "Sb", "Sb", "Sb", "Sb", "O", "O", "O", "O", "O", "O", "O", "O", "Ga", "Ga", "Ga", "Ga", "Ga", "Ga", "Ga", "Ga", "O", "O", "O", "O", "O", "O", "O", "O", "Ga", "Ga", "Ga", "Ga", "Ga", "Ga", "Ga", "Ga", "O", "O", "O", "O", "O", "O", "O", "O", "O", "O", "O", "O", "O", "O", "O", "O", "Ga", "Ga", "Ga", "Ga", "Ga", "Ga", "Ga", "Ga", "O", "O", "O", "O", "O", "O", "O", "O", "Ga", "Ga", "Ga", "Ga", "Ga", "Ga", "Ga", "Ga", "O", "O", "O", "O", "O", "O", "O", "O", "O", "O", "O", "O", "O", "O", "O", "O", "Ga", "Ga", "Ga", "Ga", "Ga", "Ga", "Ga", "Ga", "O", "O", "O", "O", "O", "O", "O", "O", "Ga", "Ga", "Ga", "Ga", "Ga", "Ga", "Ga", "Ga", "O", "O", "O", "O", "O", "O", "O", "O", "O", "O", "O", "O", "O", "O", "O", "O", "Ga", "Ga", "Ga", "Ga", "Ga", "Ga", "Ga", "Ga", "O", "O", "O", "O", "O", "O", "O", "O", "Ga", "Ga", "Ga", "Ga", "Ga", "Ga", "Ga", "Ga", "O", "O", "O", "O", "O", "O", "O", "O", "Sb", "Sb", "Sb", "Sb", "Sb", "Sb", "Ni", "Ni", "Ni", "Ni", "Ni", "Ni", "Sb", "Sb", "Sb", "Ni", "Ni", "Ni", "Sb", "Sb", "Sb", "Ni", "Ni", "Ni", "Sb", "Sb", "Sb", "Ni", "Ni", "Ni", "Sb", "Sb", "Sb", "Ni", "Ni", "Ni", "Sb", "Sb", "Sb"], "cartesian_positions_angstrom": [[-0.54, 1.076, -16.963], [-0.541, 4.957, -16.959], [-0.543, 8.824, -16.952], [1.082, 3.018, -16.712], [-4.991, 4.949, -16.711], [1.086, 6.892, -16.71], [-2.75, 8.828, -15.665], [-2.742, 4.938, -15.679], [3.338, 6.902, -15.682], [-0.585, 1.062, -14.32], [-0.589, 4.981, -14.315], [-0.614, 8.828, -14.32], [-2.865, 6.872, -13.972], [3.218, 4.98, -13.964], [-2.79, 3.016, -13.948], [1.507, 7.486, -11.011], [-1.502, 1.675, -11.006], [1.518, 1.688, -10.991], [1.504, 10.022, -10.984], [-1.522, 7.493, -10.985], [-1.502, 4.215, -10.978], [1.516, 4.203, -10.97], [-1.524, 10.013, -10.96], [-3.046, 2.944, -10.768], [0.003, 8.751, -10.711], [3.032, 2.944, -10.69], [0.004, 2.942, -10.7], [-4.558, 5.854, -10.084], [1.52, 5.857, -10.087], [-1.515, 5.854, -10.072], [4.56, 5.857, -10.073], [-3.039, 5.87, -9.036], [3.037, 5.869, -9.035], [0.006, 5.869, -9.03], [0.004, 0.062, -9.03], [-3.039, 2.914, -8.86], [0.0, 8.721, -8.825], [0.002, 2.913, -8.819], [3.037, 2.913, -8.812], [-1.531, 2.947, -7.808], [1.529, 8.756, -7.809], [-1.515, 8.756, -7.788], [1.516, 2.948, -7.782], [-3.039, 5.764, -7.061], [0.001, 11.572, -7.06], [0.001, 5.764, -7.06], [3.037, 5.769, -7.06], [-1.521, 4.565, -6.973], [-4.554, 4.564, -6.97], [4.558, 4.569, -6.966], [1.52, 4.568, -6.959], [4.552, 7.156, -6.879], [1.523, 7.157, -6.878], [-1.517, 7.149, -6.875], [-4.558, 7.148, -6.872], [-3.037, 5.965, -5.054], [0.0, 0.157, -5.055], [-0.0, 5.966, -5.054], [3.04, 5.967, -5.052], [-3.038, 8.578, -4.931], [0.0, 2.77, -4.931], [0.0, 8.578, -4.931], [3.038, 8.578, -4.931], [-1.519, 7.369, -4.864], [1.519, 1.561, -4.864], [1.519, 7.369, -4.864], [-1.519, 1.561, -4.864], [-3.038, 4.38, -4.054], [0.0, 10.188, -4.054], [0.0, 4.38, -4.054], [3.038, 4.38, -4.054], [-1.519, 4.423, -3.02], [-4.557, 4.423, -3.02], [1.519, 4.423, -3.02], [4.557, 4.423, -3.02], [-1.519, 7.234, -2.931], [-4.557, 7.234, -2.931], [1.519, 7.234, -2.931], [4.557, 7.234, -2.931], [0.0, 7.276, -1.897], [-3.038, 7.276, -1.897], [3.038, 7.276, -1.897], [0.0, 1.469, -1.897], [-1.519, 4.288, -1.087], [1.519, 10.096, -1.087], [1.519, 4.288, -1.087], [-1.519, 10.096, -1.087], [0.0, 3.079, -1.02], [-3.038, 3.079, -1.02], [3.038, 3.079, -1.02], [0.0, 8.886, -1.02], [0.0, 5.69, -0.913], [-3.038, 5.69, -0.913], [3.038, 5.69, -0.913], [0.0, 11.498, -0.913], [-1.519, 4.504, 0.913], [-4.557, 4.504, 0.913], [1.519, 4.504, 0.913], [4.557, 4.504, 0.913], [-1.519, 7.116, 1.02], [-4.557, 7.116, 1.02], [1.519, 7.116, 1.02], [4.557, 7.116, 1.02], [0.0, 5.907, 1.087], [-3.038, 5.907, 1.087], [3.038, 5.907, 1.087], [0.0, 0.099, 1.087], [-1.519, 2.918, 1.897], [1.519, 8.726, 1.897], [1.519, 2.918, 1.897], [-1.519, 8.726, 1.897], [0.0, 2.961, 2.931], [-3.038, 2.961, 2.931], [3.038, 2.961, 2.931], [0.0, 8.769, 2.931], [0.0, 5.772, 3.02], [-3.038, 5.772, 3.02], [3.038, 5.772, 3.02], [0.0, 11.58, 3.02], [1.519, 5.814, 4.054], [-1.519, 5.814, 4.054], [4.557, 5.814, 4.054], [-4.557, 5.814, 4.054], [0.0, 2.826, 4.864], [3.038, 8.634, 4.864], [-3.038, 8.634, 4.864], [0.0, 8.634, 4.864], [1.519, 1.616, 4.931], [-1.519, 1.616, 4.931], [-1.519, 7.424, 4.931], [1.519, 7.424, 4.931], [1.52, 4.23, 5.055], [-1.52, 4.229, 5.056], [-1.519, 10.037, 5.056], [1.519, 10.036, 5.054], [3.039, 3.044, 6.874], [-0.0, 3.045, 6.876], [0.004, 8.848, 6.881], [-3.041, 3.04, 6.88], [-3.038, 5.626, 6.964], [-0.002, 11.434, 6.967], [0.003, 5.633, 6.976], [3.034, 5.635, 6.976], [4.553, 4.433, 7.059], [-1.518, 4.432, 7.059], [-4.558, 4.427, 7.059], [1.518, 4.433, 7.06], [-3.032, 7.247, 7.786], [-0.003, 1.44, 7.789], [0.013, 7.25, 7.812], [3.029, 7.251, 7.814], [-4.555, 7.28, 8.812], [-1.518, 7.279, 8.826], [4.559, 7.282, 8.828], [1.519, 7.278, 8.868], [-1.521, 10.132, 9.028], [-1.521, 4.324, 9.031], [1.518, 10.133, 9.035], [1.516, 4.327, 9.037], [3.039, 4.344, 10.078], [-3.038, 4.338, 10.079], [-0.003, 10.15, 10.076], [-0.004, 4.34, 10.08], [-4.56, 7.253, 10.689], [-1.524, 7.252, 10.711], [4.56, 7.252, 10.712], [1.511, 7.254, 10.777], [0.006, 0.182, 10.967], [-3.041, 5.99, 10.972], [3.053, 5.979, 10.99], [-0.021, 5.976, 10.991], [-3.044, 8.51, 10.993], [0.002, 2.7, 10.993], [-0.027, 8.52, 11.001], [3.054, 8.521, 11.015], [1.68, 7.249, 13.889], [-4.408, 5.294, 13.886], [1.673, 3.393, 13.883], [-1.19, 1.436, 14.39], [-1.182, 5.32, 14.387], [-1.178, 9.17, 14.392], [-2.785, 7.245, 14.367], [-2.772, 3.388, 14.367], [3.306, 5.295, 14.369], [1.108, 9.164, 15.58], [1.104, 5.328, 15.567], [1.109, 1.439, 15.558], [-2.663, 7.247, 16.827], [-2.66, 3.374, 16.828], [3.414, 5.313, 16.829], [-0.992, 1.438, 17.026], [-0.994, 5.311, 17.036], [-0.994, 9.184, 17.038], [0.715, 3.378, 17.213], [0.715, 11.116, 17.216], [0.704, 7.245, 17.242], [-3.097, 5.31, 18.492], [2.981, 7.249, 18.492], [2.982, 3.375, 18.491], [-0.799, 1.439, 19.646], [-0.8, 9.183, 19.655], [-0.803, 5.311, 19.654], [-5.202, 5.31, 19.876], [0.875, 7.244, 19.885], [0.875, 3.376, 19.87], [-3.526, 7.245, 20.175], [2.548, 9.182, 20.182], [2.552, 5.311, 20.177], [-1.223, 3.372, 21.296], [4.855, 5.313, 21.298], [-1.222, 7.248, 21.301], [-5.003, 5.313, 22.518], [1.073, 7.244, 22.524], [1.089, 3.374, 22.492]]}, "structure_relaxed_in_r2scan": {"lattice_angstrom": [[6.077, 5.808, 0.0], [-6.077, 5.808, 0.0], [3.355, 0.359, 39.879]], "species": ["Ni", "Ni", "Ni", "Sb", "Sb", "Sb", "Ni", "Ni", "Ni", "Sb", "Sb", "Sb", "Sb", "Sb", "Sb", "O", "O", "O", "O", "O", "O", "O", "O", "Ga", "Ga", "Ga", "Ga", "Ga", "Ga", "Ga", "Ga", "O", "O", "O", "O", "O", "O", "O", "O", "Ga", "Ga", "Ga", "Ga", "Ga", "Ga", "Ga", "Ga", "O", "O", "O", "O", "O", "O", "O", "O", "O", "O", "O", "O", "O", "O", "O", "O", "Ga", "Ga", "Ga", "Ga", "Ga", "Ga", "Ga", "Ga", "O", "O", "O", "O", "O", "O", "O", "O", "Ga", "Ga", "Ga", "Ga", "Ga", "Ga", "Ga", "Ga", "O", "O", "O", "O", "O", "O", "O", "O", "O", "O", "O", "O", "O", "O", "O", "O", "Ga", "Ga", "Ga", "Ga", "Ga", "Ga", "Ga", "Ga", "O", "O", "O", "O", "O", "O", "O", "O", "Ga", "Ga", "Ga", "Ga", "Ga", "Ga", "Ga", "Ga", "O", "O", "O", "O", "O", "O", "O", "O", "O", "O", "O", "O", "O", "O", "O", "O", "Ga", "Ga", "Ga", "Ga", "Ga", "Ga", "Ga", "Ga", "O", "O", "O", "O", "O", "O", "O", "O", "Ga", "Ga", "Ga", "Ga", "Ga", "Ga", "Ga", "Ga", "O", "O", "O", "O", "O", "O", "O", "O", "Sb", "Sb", "Sb", "Sb", "Sb", "Sb", "Ni", "Ni", "Ni", "Ni", "Ni", "Ni", "Sb", "Sb", "Sb", "Ni", "Ni", "Ni", "Sb", "Sb", "Sb", "Ni", "Ni", "Ni", "Sb", "Sb", "Sb", "Ni", "Ni", "Ni", "Sb", "Sb", "Sb", "Ni", "Ni", "Ni", "Sb", "Sb", "Sb"], "cartesian_positions_angstrom": [[-0.53, 1.075, -17.032], [-0.529, 4.956, -17.027], [-0.531, 8.824, -17.029], [1.1, 3.017, -16.763], [-4.975, 4.948, -16.762], [1.099, 6.889, -16.756], [-2.718, 8.828, -15.715], [-2.719, 4.928, -15.718], [3.358, 6.905, -15.722], [-0.537, 1.05, -14.408], [-0.539, 4.988, -14.404], [-0.544, 8.815, -14.419], [-2.872, 6.872, -14.042], [3.216, 4.971, -14.028], [-2.81, 3.008, -13.998], [1.5, 7.487, -10.976], [-1.504, 1.679, -10.965], [1.514, 1.69, -10.95], [1.499, 10.02, -10.951], [-1.526, 7.496, -10.95], [-1.503, 4.212, -10.94], [1.514, 4.199, -10.932], [-1.526, 10.008, -10.93], [-3.045, 2.944, -10.782], [-0.002, 8.75, -10.707], [3.031, 2.942, -10.683], [0.0, 2.942, -10.689], [-4.564, 5.852, -10.07], [1.514, 5.857, -10.074], [-1.52, 5.854, -10.061], [4.555, 5.854, -10.064], [-3.044, 5.869, -9.01], [3.033, 5.867, -9.011], [0.0, 5.869, -9.005], [-0.003, 0.059, -9.005], [-3.041, 2.917, -8.855], [-0.004, 8.724, -8.811], [-0.001, 2.916, -8.799], [3.035, 2.917, -8.793], [-1.538, 2.948, -7.81], [1.529, 8.756, -7.815], [-1.516, 8.759, -7.784], [1.514, 2.951, -7.777], [-3.041, 5.761, -7.056], [-0.001, 11.57, -7.055], [-0.002, 5.764, -7.055], [3.036, 5.77, -7.056], [-1.525, 4.562, -6.955], [-4.556, 4.56, -6.954], [4.555, 4.568, -6.943], [1.518, 4.568, -6.938], [4.551, 7.156, -6.865], [1.522, 7.158, -6.865], [-1.52, 7.15, -6.86], [-4.559, 7.149, -6.858], [-3.039, 5.971, -5.035], [-0.001, 0.164, -5.036], [-0.001, 5.972, -5.036], [3.038, 5.973, -5.033], [-3.038, 8.578, -4.931], [0.0, 2.77, -4.931], [0.0, 8.578, -4.931], [3.038, 8.578, -4.931], [-1.519, 7.369, -4.864], [1.519, 1.561, -4.864], [1.519, 7.369, -4.864], [-1.519, 1.561, -4.864], [-3.038, 4.38, -4.054], [0.0, 10.188, -4.054], [0.0, 4.38, -4.054], [3.038, 4.38, -4.054], [-1.519, 4.423, -3.02], [-4.557, 4.423, -3.02], [1.519, 4.423, -3.02], [4.557, 4.423, -3.02], [-1.519, 7.234, -2.931], [-4.557, 7.234, -2.931], [1.519, 7.234, -2.931], [4.557, 7.234, -2.931], [0.0, 7.276, -1.897], [-3.038, 7.276, -1.897], [3.038, 7.276, -1.897], [0.0, 1.469, -1.897], [-1.519, 4.288, -1.087], [1.519, 10.096, -1.087], [1.519, 4.288, -1.087], [-1.519, 10.096, -1.087], [0.0, 3.079, -1.02], [-3.038, 3.079, -1.02], [3.038, 3.079, -1.02], [0.0, 8.886, -1.02], [0.0, 5.69, -0.913], [-3.038, 5.69, -0.913], [3.038, 5.69, -0.913], [0.0, 11.498, -0.913], [-1.519, 4.504, 0.913], [-4.557, 4.504, 0.913], [1.519, 4.504, 0.913], [4.557, 4.504, 0.913], [-1.519, 7.116, 1.02], [-4.557, 7.116, 1.02], [1.519, 7.116, 1.02], [4.557, 7.116, 1.02], [0.0, 5.907, 1.087], [-3.038, 5.907, 1.087], [3.038, 5.907, 1.087], [0.0, 0.099, 1.087], [-1.519, 2.918, 1.897], [1.519, 8.726, 1.897], [1.519, 2.918, 1.897], [-1.519, 8.726, 1.897], [0.0, 2.961, 2.931], [-3.038, 2.961, 2.931], [3.038, 2.961, 2.931], [0.0, 8.769, 2.931], [0.0, 5.772, 3.02], [-3.038, 5.772, 3.02], [3.038, 5.772, 3.02], [0.0, 11.58, 3.02], [1.519, 5.814, 4.054], [-1.519, 5.814, 4.054], [4.557, 5.814, 4.054], [-4.557, 5.814, 4.054], [0.0, 2.826, 4.864], [3.038, 8.634, 4.864], [-3.038, 8.634, 4.864], [0.0, 8.634, 4.864], [1.519, 1.616, 4.931], [-1.519, 1.616, 4.931], [-1.519, 7.424, 4.931], [1.519, 7.424, 4.931], [1.52, 4.223, 5.034], [-1.519, 4.223, 5.034], [-1.519, 10.031, 5.035], [1.52, 10.03, 5.033], [3.039, 3.044, 6.856], [0.0, 3.045, 6.857], [0.006, 8.844, 6.864], [-3.042, 3.036, 6.864], [-3.038, 5.624, 6.933], [0.001, 11.434, 6.937], [0.006, 5.634, 6.951], [3.037, 5.636, 6.951], [4.557, 4.432, 7.051], [-1.516, 4.432, 7.051], [-4.557, 4.423, 7.052], [1.521, 4.434, 7.053], [-3.032, 7.241, 7.774], [-0.004, 1.435, 7.778], [0.017, 7.245, 7.813], [3.025, 7.246, 7.815], [-4.555, 7.276, 8.786], [-1.521, 7.274, 8.8], [4.561, 7.277, 8.806], [1.521, 7.274, 8.859], [-1.519, 10.136, 8.997], [-1.516, 4.326, 8.998], [1.524, 10.135, 9.004], [1.521, 4.326, 9.006], [3.043, 4.343, 10.06], [-3.033, 4.337, 10.06], [-0.0, 10.149, 10.054], [0.0, 4.341, 10.061], [-4.555, 7.251, 10.673], [-1.522, 7.249, 10.693], [4.565, 7.252, 10.701], [1.519, 7.25, 10.791], [0.008, 0.185, 10.92], [-3.039, 5.992, 10.922], [3.063, 5.981, 10.944], [-0.021, 5.98, 10.943], [-3.039, 8.505, 10.943], [0.009, 2.696, 10.942], [-0.023, 8.514, 10.944], [3.062, 8.518, 10.964], [1.678, 7.247, 13.921], [-4.385, 5.301, 13.952], [1.695, 3.383, 13.958], [-1.138, 1.436, 14.346], [-1.15, 5.309, 14.355], [-1.145, 9.185, 14.362], [-2.747, 7.247, 14.434], [-2.741, 3.367, 14.436], [3.333, 5.316, 14.435], [1.109, 9.169, 15.608], [1.103, 5.326, 15.593], [1.114, 1.438, 15.603], [-2.692, 7.246, 16.886], [-2.69, 3.376, 16.882], [3.382, 5.307, 16.882], [-1.023, 1.435, 17.014], [-1.022, 5.312, 17.029], [-1.02, 9.182, 17.032], [0.692, 3.38, 17.236], [0.695, 11.114, 17.237], [0.686, 7.246, 17.258], [-3.128, 5.303, 18.546], [2.949, 7.25, 18.538], [2.951, 3.375, 18.543], [-0.834, 1.438, 19.664], [-0.834, 9.181, 19.676], [-0.836, 5.31, 19.672], [-5.232, 5.311, 19.901], [0.848, 7.244, 19.904], [0.847, 3.376, 19.903], [-3.525, 7.245, 20.211], [2.545, 9.182, 20.217], [2.552, 5.311, 20.212], [-1.224, 3.371, 21.331], [4.856, 5.314, 21.334], [-1.218, 7.246, 21.338], [-5.022, 5.315, 22.564], [1.055, 7.242, 22.568], [1.071, 3.373, 22.538]]}}, {"contact_face": "(10-11)", "contact_strains_percent": [3.1, -5.5], "area_angstrom2": 70.6, "formula": "Ga64Ni27O96Sb30", "electron_barrier_eV": 0.91, "hole_barrier_eV": 3.27, "interface_energy_J_per_m2": 1.28, "rough_electron_barriers_at_the_semiconductors_upper_and_lower_faces_from_the_field_in_its_middle_eV": [0.74, 1.09], "k_mesh": [4, 4, 1], "largest_force_eV_per_angstrom": 0.063, "relaxation_settled": true, "thickest_mixed_layer_angstrom": 0.0, "contact_atoms": 57, "contact_atoms_over_3.6_angstrom_from_the_semiconductors": 43, "structure_from_the_learned_potential": {"lattice_angstrom": [[6.077, 5.808, 0.0], [-6.077, 5.808, 0.0], [3.463, -3.457, 39.869]], "species": ["Sb", "Sb", "Sb", "Ni", "Ni", "Ni", "Sb", "Sb", "Sb", "Ni", "Ni", "Ni", "Ni", "Ni", "Ni", "Sb", "Sb", "Sb", "Sb", "Sb", "Sb", "O", "O", "O", "O", "O", "O", "O", "O", "Ga", "Ga", "Ga", "Ga", "Ga", "Ga", "Ga", "Ga", "O", "O", "O", "O", "O", "O", "O", "O", "Ga", "Ga", "Ga", "Ga", "Ga", "Ga", "Ga", "Ga", "O", "O", "O", "O", "O", "O", "O", "O", "O", "O", "O", "O", "O", "O", "O", "O", "Ga", "Ga", "Ga", "Ga", "Ga", "Ga", "Ga", "Ga", "O", "O", "O", "O", "O", "O", "O", "O", "Ga", "Ga", "Ga", "Ga", "Ga", "Ga", "Ga", "Ga", "O", "O", "O", "O", "O", "O", "O", "O", "O", "O", "O", "O", "O", "O", "O", "O", "Ga", "Ga", "Ga", "Ga", "Ga", "Ga", "Ga", "Ga", "O", "O", "O", "O", "O", "O", "O", "O", "Ga", "Ga", "Ga", "Ga", "Ga", "Ga", "Ga", "Ga", "O", "O", "O", "O", "O", "O", "O", "O", "O", "O", "O", "O", "O", "O", "O", "O", "Ga", "Ga", "Ga", "Ga", "Ga", "Ga", "Ga", "Ga", "O", "O", "O", "O", "O", "O", "O", "O", "Ga", "Ga", "Ga", "Ga", "Ga", "Ga", "Ga", "Ga", "O", "O", "O", "O", "O", "O", "O", "O", "Sb", "Sb", "Sb", "Sb", "Sb", "Sb", "Ni", "Ni", "Ni", "Ni", "Ni", "Ni", "Sb", "Sb", "Sb", "Ni", "Ni", "Ni", "Sb", "Sb", "Sb", "Ni", "Ni", "Ni", "Sb", "Sb", "Sb", "Ni", "Ni", "Ni", "Sb", "Sb", "Sb", "Ni", "Ni", "Ni"], "cartesian_positions_angstrom": [[-0.005, 2.3, -17.414], [2.017, 8.1, -17.222], [-2.029, 8.099, -17.231], [-0.004, 6.498, -17.131], [4.049, 6.461, -17.059], [-4.059, 6.451, -17.047], [2.006, 4.914, -16.938], [-2.015, 4.914, -16.928], [-0.011, 10.642, -16.784], [-1.951, 2.666, -15.737], [1.943, 2.666, -15.744], [-0.004, 8.491, -15.518], [-0.004, 1.016, -15.212], [2.035, 4.739, -14.451], [-2.038, 4.739, -14.441], [-0.002, 6.205, -14.488], [-3.831, 6.407, -14.225], [3.823, 6.409, -14.22], [2.151, 8.884, -14.059], [-2.163, 8.882, -14.06], [-0.001, 3.21, -13.885], [1.54, 1.671, -11.019], [-1.538, 1.671, -11.019], [-1.505, 7.488, -10.99], [1.508, 7.488, -10.99], [1.539, 4.214, -10.977], [-1.539, 4.214, -10.978], [-1.506, 10.016, -10.974], [1.505, 10.016, -10.975], [-0.0, 2.944, -10.775], [3.048, 2.942, -10.718], [-3.049, 2.943, -10.717], [-0.0, 8.745, -10.69], [4.559, 5.855, -10.079], [-4.556, 5.855, -10.079], [1.523, 5.853, -10.069], [-1.52, 5.853, -10.069], [0.001, 0.065, -9.034], [-3.041, 5.869, -9.028], [3.044, 5.869, -9.028], [0.001, 5.865, -9.028], [0.0, 2.909, -8.867], [3.042, 2.91, -8.831], [-3.041, 2.91, -8.83], [0.0, 8.72, -8.811], [1.511, 2.944, -7.815], [-1.51, 2.944, -7.814], [-1.523, 8.754, -7.786], [1.524, 8.754, -7.786], [0.0, 11.576, -7.06], [3.038, 5.763, -7.058], [-3.038, 5.763, -7.058], [0.0, 5.76, -7.058], [1.518, 4.56, -6.975], [-1.517, 4.56, -6.975], [4.558, 4.567, -6.963], [-4.556, 4.567, -6.963], [4.562, 7.156, -6.878], [-4.561, 7.156, -6.879], [-1.521, 7.149, -6.872], [1.522, 7.149, -6.872], [-3.038, 5.966, -5.054], [0.0, 0.159, -5.052], [0.0, 5.965, -5.053], [3.039, 5.966, -5.054], [-3.038, 8.578, -4.931], [0.0, 2.77, -4.931], [0.0, 8.578, -4.931], [3.038, 8.578, -4.931], [-1.519, 7.369, -4.864], [1.519, 1.561, -4.864], [1.519, 7.369, -4.864], [-1.519, 1.561, -4.864], [-3.038, 4.38, -4.054], [0.0, 10.188, -4.054], [0.0, 4.38, -4.054], [3.038, 4.38, -4.054], [-1.519, 4.423, -3.02], [-4.557, 4.423, -3.02], [1.519, 4.423, -3.02], [4.557, 4.423, -3.02], [-1.519, 7.234, -2.931], [-4.557, 7.234, -2.931], [1.519, 7.234, -2.931], [4.557, 7.234, -2.931], [0.0, 7.276, -1.897], [-3.038, 7.276, -1.897], [3.038, 7.276, -1.897], [0.0, 1.469, -1.897], [-1.519, 4.288, -1.087], [1.519, 10.096, -1.087], [1.519, 4.288, -1.087], [-1.519, 10.096, -1.087], [0.0, 3.079, -1.02], [-3.038, 3.079, -1.02], [3.038, 3.079, -1.02], [0.0, 8.886, -1.02], [0.0, 5.69, -0.913], [-3.038, 5.69, -0.913], [3.038, 5.69, -0.913], [0.0, 11.498, -0.913], [-1.519, 4.504, 0.913], [-4.557, 4.504, 0.913], [1.519, 4.504, 0.913], [4.557, 4.504, 0.913], [-1.519, 7.116, 1.02], [-4.557, 7.116, 1.02], [1.519, 7.116, 1.02], [4.557, 7.116, 1.02], [0.0, 5.907, 1.087], [-3.038, 5.907, 1.087], [3.038, 5.907, 1.087], [0.0, 0.099, 1.087], [-1.519, 2.918, 1.897], [1.519, 8.726, 1.897], [1.519, 2.918, 1.897], [-1.519, 8.726, 1.897], [0.0, 2.961, 2.931], [-3.038, 2.961, 2.931], [3.038, 2.961, 2.931], [0.0, 8.769, 2.931], [0.0, 5.772, 3.02], [-3.038, 5.772, 3.02], [3.038, 5.772, 3.02], [0.0, 11.58, 3.02], [1.519, 5.814, 4.054], [-1.519, 5.814, 4.054], [4.557, 5.814, 4.054], [-4.557, 5.814, 4.054], [0.0, 2.826, 4.864], [3.038, 8.634, 4.864], [-3.038, 8.634, 4.864], [0.0, 8.634, 4.864], [1.519, 1.616, 4.931], [-1.519, 1.616, 4.931], [-1.519, 7.424, 4.931], [1.519, 7.424, 4.931], [1.518, 4.23, 5.058], [-1.52, 4.23, 5.058], [-1.519, 10.037, 5.058], [1.519, 10.037, 5.059], [0.0, 3.04, 6.88], [-3.038, 3.042, 6.879], [3.038, 3.04, 6.88], [-0.002, 8.85, 6.879], [-0.002, 11.434, 6.976], [3.037, 5.624, 6.974], [-0.002, 5.624, 6.975], [-3.04, 5.625, 6.976], [1.517, 4.427, 7.06], [-1.522, 4.427, 7.061], [4.555, 4.428, 7.061], [-4.56, 4.429, 7.062], [0.001, 1.439, 7.8], [3.041, 7.247, 7.794], [-0.002, 7.247, 7.795], [-3.038, 7.246, 7.8], [1.52, 7.276, 8.825], [4.557, 7.278, 8.832], [-4.556, 7.282, 8.835], [-1.518, 7.279, 8.834], [1.518, 4.324, 9.041], [-1.522, 4.323, 9.04], [1.516, 10.132, 9.04], [-1.522, 10.131, 9.042], [-3.042, 4.342, 10.086], [-0.002, 4.34, 10.084], [3.036, 4.34, 10.087], [-0.002, 10.15, 10.089], [1.517, 7.255, 10.705], [4.558, 7.256, 10.717], [-4.559, 7.249, 10.718], [-1.521, 7.256, 10.719], [-3.039, 5.989, 10.984], [0.002, 5.988, 10.984], [3.036, 5.989, 10.987], [0.0, 0.181, 10.985], [3.028, 8.509, 11.004], [-0.007, 2.705, 11.011], [-3.038, 8.512, 11.015], [0.004, 8.51, 11.008], [1.424, 4.141, 13.795], [-0.715, 10.079, 13.977], [-2.501, 4.269, 13.978], [-0.842, 6.738, 14.188], [3.7, 6.735, 14.193], [1.426, 1.143, 14.426], [-0.607, 2.619, 14.358], [3.458, 2.621, 14.343], [1.428, 6.318, 15.132], [1.432, 10.463, 15.452], [-0.528, 4.663, 15.681], [3.382, 4.662, 15.677], [1.434, 8.308, 16.716], [-0.584, 2.419, 16.86], [-2.636, 8.224, 16.846], [-0.59, 6.692, 16.977], [3.453, 6.681, 16.992], [1.428, 0.837, 17.059], [-2.626, 5.04, 17.163], [5.483, 5.04, 17.156], [1.431, 5.028, 17.337], [1.433, 2.822, 18.532], [-2.652, 2.844, 18.453], [-0.566, 8.667, 18.446], [3.459, 6.438, 19.678], [-0.587, 6.438, 19.64], [1.417, 0.592, 19.677], [1.42, 4.85, 19.93], [-2.61, 4.834, 19.866], [5.483, 4.843, 19.898], [3.469, 3.284, 20.118], [-0.605, 3.244, 20.156], [1.425, 9.053, 20.124], [-0.622, 1.016, 21.355], [1.46, 6.838, 21.349], [-2.622, 6.862, 21.267]]}, "structure_relaxed_in_r2scan": {"lattice_angstrom": [[6.077, 5.808, 0.0], [-6.077, 5.808, 0.0], [3.461, -3.378, 39.935]], "species": ["Sb", "Sb", "Sb", "Ni", "Ni", "Ni", "Sb", "Sb", "Sb", "Ni", "Ni", "Ni", "Ni", "Ni", "Ni", "Sb", "Sb", "Sb", "Sb", "Sb", "Sb", "O", "O", "O", "O", "O", "O", "O", "O", "Ga", "Ga", "Ga", "Ga", "Ga", "Ga", "Ga", "Ga", "O", "O", "O", "O", "O", "O", "O", "O", "Ga", "Ga", "Ga", "Ga", "Ga", "Ga", "Ga", "Ga", "O", "O", "O", "O", "O", "O", "O", "O", "O", "O", "O", "O", "O", "O", "O", "O", "Ga", "Ga", "Ga", "Ga", "Ga", "Ga", "Ga", "Ga", "O", "O", "O", "O", "O", "O", "O", "O", "Ga", "Ga", "Ga", "Ga", "Ga", "Ga", "Ga", "Ga", "O", "O", "O", "O", "O", "O", "O", "O", "O", "O", "O", "O", "O", "O", "O", "O", "Ga", "Ga", "Ga", "Ga", "Ga", "Ga", "Ga", "Ga", "O", "O", "O", "O", "O", "O", "O", "O", "Ga", "Ga", "Ga", "Ga", "Ga", "Ga", "Ga", "Ga", "O", "O", "O", "O", "O", "O", "O", "O", "O", "O", "O", "O", "O", "O", "O", "O", "Ga", "Ga", "Ga", "Ga", "Ga", "Ga", "Ga", "Ga", "O", "O", "O", "O", "O", "O", "O", "O", "Ga", "Ga", "Ga", "Ga", "Ga", "Ga", "Ga", "Ga", "O", "O", "O", "O", "O", "O", "O", "O", "Sb", "Sb", "Sb", "Sb", "Sb", "Sb", "Ni", "Ni", "Ni", "Ni", "Ni", "Ni", "Sb", "Sb", "Sb", "Ni", "Ni", "Ni", "Sb", "Sb", "Sb", "Ni", "Ni", "Ni", "Sb", "Sb", "Sb", "Ni", "Ni", "Ni", "Sb", "Sb", "Sb", "Ni", "Ni", "Ni"], "cartesian_positions_angstrom": [[0.002, 2.276, -17.403], [2.012, 8.072, -17.238], [-2.021, 8.069, -17.24], [0.0, 6.46, -17.14], [4.052, 6.416, -17.083], [-4.061, 6.412, -17.082], [2.022, 4.864, -16.96], [-2.027, 4.867, -16.948], [-0.008, 10.592, -16.83], [-1.98, 2.624, -15.764], [1.972, 2.626, -15.762], [-0.002, 8.478, -15.529], [-0.006, 0.971, -15.252], [2.012, 4.723, -14.471], [-2.023, 4.719, -14.457], [-0.008, 6.208, -14.497], [-3.848, 6.343, -14.262], [3.841, 6.345, -14.244], [2.159, 8.872, -14.091], [-2.167, 8.878, -14.092], [-0.006, 3.181, -13.934], [1.539, 1.684, -10.972], [-1.54, 1.685, -10.968], [-1.505, 7.5, -10.949], [1.504, 7.5, -10.949], [1.542, 4.22, -10.945], [-1.543, 4.22, -10.944], [-1.504, 10.023, -10.926], [1.503, 10.023, -10.926], [-0.001, 2.95, -10.792], [3.048, 2.952, -10.717], [-3.049, 2.952, -10.716], [-0.001, 8.758, -10.674], [4.557, 5.866, -10.061], [-4.558, 5.866, -10.062], [1.52, 5.858, -10.063], [-1.521, 5.858, -10.063], [-0.0, 0.07, -9.003], [-3.04, 5.874, -9.002], [3.038, 5.874, -9.002], [-0.0, 5.87, -9.006], [-0.0, 2.921, -8.862], [3.043, 2.921, -8.816], [-3.044, 2.921, -8.816], [-0.0, 8.73, -8.786], [1.507, 2.95, -7.822], [-1.508, 2.949, -7.822], [-1.527, 8.761, -7.781], [1.526, 8.761, -7.78], [-0.0, 11.579, -7.055], [3.036, 5.764, -7.055], [-3.037, 5.764, -7.055], [-0.0, 5.76, -7.057], [1.516, 4.56, -6.954], [-1.517, 4.56, -6.955], [4.556, 4.571, -6.938], [-4.556, 4.57, -6.938], [4.561, 7.16, -6.865], [-4.561, 7.16, -6.865], [-1.522, 7.151, -6.856], [1.521, 7.151, -6.856], [-3.038, 5.972, -5.034], [-0.0, 0.166, -5.032], [-0.0, 5.971, -5.034], [3.038, 5.972, -5.034], [-3.038, 8.578, -4.931], [0.0, 2.77, -4.931], [0.0, 8.578, -4.931], [3.038, 8.578, -4.931], [-1.519, 7.369, -4.864], [1.519, 1.561, -4.864], [1.519, 7.369, -4.864], [-1.519, 1.561, -4.864], [-3.038, 4.38, -4.054], [0.0, 10.188, -4.054], [0.0, 4.38, -4.054], [3.038, 4.38, -4.054], [-1.519, 4.423, -3.02], [-4.557, 4.423, -3.02], [1.519, 4.423, -3.02], [4.557, 4.423, -3.02], [-1.519, 7.234, -2.931], [-4.557, 7.234, -2.931], [1.519, 7.234, -2.931], [4.557, 7.234, -2.931], [0.0, 7.276, -1.897], [-3.038, 7.276, -1.897], [3.038, 7.276, -1.897], [0.0, 1.469, -1.897], [-1.519, 4.288, -1.087], [1.519, 10.096, -1.087], [1.519, 4.288, -1.087], [-1.519, 10.096, -1.087], [0.0, 3.079, -1.02], [-3.038, 3.079, -1.02], [3.038, 3.079, -1.02], [0.0, 8.886, -1.02], [0.0, 5.69, -0.913], [-3.038, 5.69, -0.913], [3.038, 5.69, -0.913], [0.0, 11.498, -0.913], [-1.519, 4.504, 0.913], [-4.557, 4.504, 0.913], [1.519, 4.504, 0.913], [4.557, 4.504, 0.913], [-1.519, 7.116, 1.02], [-4.557, 7.116, 1.02], [1.519, 7.116, 1.02], [4.557, 7.116, 1.02], [0.0, 5.907, 1.087], [-3.038, 5.907, 1.087], [3.038, 5.907, 1.087], [0.0, 0.099, 1.087], [-1.519, 2.918, 1.897], [1.519, 8.726, 1.897], [1.519, 2.918, 1.897], [-1.519, 8.726, 1.897], [0.0, 2.961, 2.931], [-3.038, 2.961, 2.931], [3.038, 2.961, 2.931], [0.0, 8.769, 2.931], [0.0, 5.772, 3.02], [-3.038, 5.772, 3.02], [3.038, 5.772, 3.02], [0.0, 11.58, 3.02], [1.519, 5.814, 4.054], [-1.519, 5.814, 4.054], [4.557, 5.814, 4.054], [-4.557, 5.814, 4.054], [0.0, 2.826, 4.864], [3.038, 8.634, 4.864], [-3.038, 8.634, 4.864], [0.0, 8.634, 4.864], [1.519, 1.616, 4.931], [-1.519, 1.616, 4.931], [-1.519, 7.424, 4.931], [1.519, 7.424, 4.931], [1.519, 4.222, 5.037], [-1.519, 4.222, 5.037], [-1.52, 10.03, 5.037], [1.519, 10.03, 5.037], [-0.0, 3.039, 6.862], [-3.038, 3.04, 6.861], [3.038, 3.038, 6.862], [-0.002, 8.847, 6.861], [-0.001, 11.433, 6.948], [3.038, 5.624, 6.947], [-0.001, 5.623, 6.947], [-3.039, 5.625, 6.949], [1.519, 4.426, 7.056], [-1.52, 4.426, 7.056], [4.557, 4.426, 7.056], [-4.558, 4.427, 7.055], [-0.001, 1.433, 7.793], [3.04, 7.241, 7.79], [-0.004, 7.24, 7.789], [-3.039, 7.241, 7.794], [1.518, 7.27, 8.803], [4.557, 7.27, 8.812], [-4.558, 7.272, 8.812], [-1.52, 7.271, 8.813], [1.518, 4.318, 9.011], [-1.519, 4.32, 9.01], [1.517, 10.128, 9.007], [-1.52, 10.126, 9.011], [-3.04, 4.33, 10.065], [-0.001, 4.328, 10.07], [3.037, 4.326, 10.071], [-0.0, 10.137, 10.068], [1.518, 7.24, 10.696], [4.557, 7.241, 10.71], [-4.559, 7.238, 10.708], [-1.521, 7.241, 10.712], [-3.043, 5.98, 10.934], [0.0, 5.981, 10.933], [3.036, 5.98, 10.931], [0.002, 0.171, 10.937], [3.031, 8.496, 10.953], [-0.005, 2.688, 10.96], [-3.037, 8.495, 10.962], [0.007, 8.495, 10.957], [1.436, 4.141, 13.899], [-0.721, 10.066, 14.04], [-2.497, 4.248, 14.043], [-0.813, 6.781, 14.218], [3.675, 6.782, 14.208], [1.435, 1.11, 14.442], [-0.584, 2.608, 14.413], [3.451, 2.61, 14.398], [1.432, 6.36, 15.186], [1.427, 10.461, 15.491], [-0.549, 4.695, 15.712], [3.408, 4.695, 15.715], [1.433, 8.346, 16.782], [-0.593, 2.461, 16.909], [-2.627, 8.265, 16.895], [-0.589, 6.723, 17.019], [3.451, 6.717, 17.023], [1.425, 0.865, 17.089], [-2.632, 5.061, 17.185], [5.492, 5.057, 17.186], [1.424, 5.04, 17.34], [1.432, 2.856, 18.576], [-2.659, 2.887, 18.506], [-0.558, 8.698, 18.51], [3.455, 6.484, 19.715], [-0.583, 6.486, 19.695], [1.42, 0.636, 19.723], [1.416, 4.886, 19.945], [-2.606, 4.865, 19.936], [5.483, 4.873, 19.942], [3.466, 3.306, 20.163], [-0.607, 3.263, 20.187], [1.432, 9.072, 20.165], [-0.636, 1.05, 21.374], [1.469, 6.862, 21.376], [-2.62, 6.895, 21.313]]}}, {"contact_face": "(10-11)", "contact_strains_percent": [3.1, -5.5], "area_angstrom2": 70.6, "formula": "Ga64Ni27O96Sb30", "electron_barrier_eV": 0.88, "hole_barrier_eV": 3.3, "interface_energy_J_per_m2": 1.32, "k_mesh": [4, 4, 1], "largest_force_eV_per_angstrom": 0.112, "relaxation_settled": true, "thickest_mixed_layer_angstrom": 0.0, "contact_atoms": 57, "contact_atoms_over_3.6_angstrom_from_the_semiconductors": 48, "structure_from_the_learned_potential": {"lattice_angstrom": [[6.077, 5.808, 0.0], [-6.077, 5.808, 0.0], [1.937, 3.19, 40.128]], "species": ["Sb", "Sb", "Sb", "Ni", "Ni", "Ni", "Sb", "Sb", "Sb", "Ni", "Ni", "Ni", "Ni", "Ni", "Ni", "Sb", "Sb", "Sb", "Sb", "Sb", "Sb", "O", "O", "O", "O", "O", "O", "O", "O", "Ga", "Ga", "Ga", "Ga", "Ga", "Ga", "Ga", "Ga", "O", "O", "O", "O", "O", "O", "O", "O", "Ga", "Ga", "Ga", "Ga", "Ga", "Ga", "Ga", "Ga", "O", "O", "O", "O", "O", "O", "O", "O", "O", "O", "O", "O", "O", "O", "O", "O", "Ga", "Ga", "Ga", "Ga", "Ga", "Ga", "Ga", "Ga", "O", "O", "O", "O", "O", "O", "O", "O", "Ga", "Ga", "Ga", "Ga", "Ga", "Ga", "Ga", "Ga", "O", "O", "O", "O", "O", "O", "O", "O", "O", "O", "O", "O", "O", "O", "O", "O", "Ga", "Ga", "Ga", "Ga", "Ga", "Ga", "Ga", "Ga", "O", "O", "O", "O", "O", "O", "O", "O", "Ga", "Ga", "Ga", "Ga", "Ga", "Ga", "Ga", "Ga", "O", "O", "O", "O", "O", "O", "O", "O", "O", "O", "O", "O", "O", "O", "O", "O", "Ga", "Ga", "Ga", "Ga", "Ga", "Ga", "Ga", "Ga", "O", "O", "O", "O", "O", "O", "O", "O", "Ga", "Ga", "Ga", "Ga", "Ga", "Ga", "Ga", "Ga", "O", "O", "O", "O", "O", "O", "O", "O", "Sb", "Sb", "Sb", "Sb", "Sb", "Sb", "Ni", "Ni", "Ni", "Ni", "Ni", "Ni", "Sb", "Sb", "Ni", "Ni", "Sb", "Ni", "Sb", "Sb", "Sb", "Ni", "Ni", "Ni", "Sb", "Sb", "Sb", "Ni", "Ni", "Ni", "Sb", "Sb", "Sb", "Ni", "Ni", "Ni"], "cartesian_positions_angstrom": [[-0.024, 3.771, -17.428], [4.028, 3.779, -17.256], [2.0, 9.589, -17.258], [-0.024, 11.185, -17.176], [-2.052, 5.436, -17.052], [2.002, 5.428, -17.073], [-4.095, 6.972, -16.969], [4.042, 6.967, -16.964], [-0.021, 7.044, -16.802], [1.926, 3.406, -15.768], [-1.974, 3.405, -15.767], [-0.02, 9.2, -15.546], [-0.022, 5.052, -15.227], [-4.055, 7.146, -14.478], [4.019, 7.145, -14.473], [6.058, 5.689, -14.546], [2.235, 5.47, -14.25], [-2.276, 5.468, -14.239], [2.128, 8.806, -14.088], [-2.173, 8.808, -14.086], [-0.021, 2.861, -13.904], [1.537, 1.675, -11.006], [-1.536, 1.674, -11.006], [-1.507, 7.489, -10.998], [1.538, 4.215, -10.993], [1.509, 7.489, -10.997], [-1.539, 4.215, -10.991], [-1.507, 10.014, -10.964], [1.507, 10.013, -10.962], [-0.001, 2.941, -10.77], [3.046, 2.94, -10.717], [-3.047, 2.94, -10.714], [-0.001, 8.749, -10.686], [-1.519, 5.853, -10.078], [1.522, 5.852, -10.078], [-4.556, 5.856, -10.071], [4.558, 5.855, -10.071], [0.001, 5.862, -9.034], [-3.035, 5.869, -9.028], [0.001, 0.066, -9.027], [3.038, 5.868, -9.028], [0.0, 2.916, -8.864], [3.041, 2.914, -8.83], [-3.04, 2.914, -8.828], [0.001, 8.718, -8.809], [1.511, 2.946, -7.813], [-1.51, 2.946, -7.812], [-1.524, 8.756, -7.786], [1.525, 8.756, -7.785], [0.0, 5.762, -7.06], [-3.037, 5.764, -7.058], [3.037, 5.764, -7.059], [0.0, 11.577, -7.057], [1.518, 4.562, -6.973], [-1.516, 4.562, -6.972], [4.557, 4.569, -6.963], [-4.556, 4.569, -6.962], [-4.56, 7.157, -6.879], [4.561, 7.157, -6.879], [-1.521, 7.15, -6.873], [1.521, 7.149, -6.872], [-3.038, 5.966, -5.052], [0.001, 0.158, -5.051], [0.001, 5.965, -5.052], [3.039, 5.965, -5.053], [-3.038, 8.578, -4.931], [0.0, 2.77, -4.931], [0.0, 8.578, -4.931], [3.038, 8.578, -4.931], [-1.519, 7.369, -4.864], [1.519, 1.561, -4.864], [1.519, 7.369, -4.864], [-1.519, 1.561, -4.864], [-3.038, 4.38, -4.054], [0.0, 10.188, -4.054], [0.0, 4.38, -4.054], [3.038, 4.38, -4.054], [-1.519, 4.423, -3.02], [-4.557, 4.423, -3.02], [1.519, 4.423, -3.02], [4.557, 4.423, -3.02], [-1.519, 7.234, -2.931], [-4.557, 7.234, -2.931], [1.519, 7.234, -2.931], [4.557, 7.234, -2.931], [0.0, 7.276, -1.897], [-3.038, 7.276, -1.897], [3.038, 7.276, -1.897], [0.0, 1.469, -1.897], [-1.519, 4.288, -1.087], [1.519, 10.096, -1.087], [1.519, 4.288, -1.087], [-1.519, 10.096, -1.087], [0.0, 3.079, -1.02], [-3.038, 3.079, -1.02], [3.038, 3.079, -1.02], [0.0, 8.886, -1.02], [0.0, 5.69, -0.913], [-3.038, 5.69, -0.913], [3.038, 5.69, -0.913], [0.0, 11.498, -0.913], [-1.519, 4.504, 0.913], [-4.557, 4.504, 0.913], [1.519, 4.504, 0.913], [4.557, 4.504, 0.913], [-1.519, 7.116, 1.02], [-4.557, 7.116, 1.02], [1.519, 7.116, 1.02], [4.557, 7.116, 1.02], [0.0, 5.907, 1.087], [-3.038, 5.907, 1.087], [3.038, 5.907, 1.087], [0.0, 0.099, 1.087], [-1.519, 2.918, 1.897], [1.519, 8.726, 1.897], [1.519, 2.918, 1.897], [-1.519, 8.726, 1.897], [0.0, 2.961, 2.931], [-3.038, 2.961, 2.931], [3.038, 2.961, 2.931], [0.0, 8.769, 2.931], [0.0, 5.772, 3.02], [-3.038, 5.772, 3.02], [3.038, 5.772, 3.02], [0.0, 11.58, 3.02], [1.519, 5.814, 4.054], [-1.519, 5.814, 4.054], [4.557, 5.814, 4.054], [-4.557, 5.814, 4.054], [0.0, 2.826, 4.864], [3.038, 8.634, 4.864], [-3.038, 8.634, 4.864], [0.0, 8.634, 4.864], [1.519, 1.616, 4.931], [-1.519, 1.616, 4.931], [-1.519, 7.424, 4.931], [1.519, 7.424, 4.931], [1.519, 4.229, 5.054], [-1.519, 4.229, 5.054], [-1.519, 10.037, 5.054], [1.519, 10.036, 5.053], [0.002, 3.045, 6.872], [3.04, 3.042, 6.875], [-3.04, 3.041, 6.876], [0.001, 8.846, 6.878], [-0.001, 11.433, 6.963], [-3.038, 5.627, 6.968], [3.036, 5.629, 6.969], [0.001, 5.631, 6.973], [-1.519, 4.431, 7.06], [4.555, 4.429, 7.061], [1.518, 4.431, 7.063], [-4.559, 4.427, 7.06], [0.002, 1.439, 7.784], [-3.031, 7.247, 7.795], [3.033, 7.248, 7.801], [0.004, 7.249, 7.81], [4.562, 7.279, 8.817], [-4.556, 7.281, 8.817], [-1.519, 7.28, 8.836], [1.522, 7.277, 8.846], [-1.517, 4.325, 9.03], [-1.522, 10.129, 9.032], [1.52, 4.327, 9.037], [1.517, 10.128, 9.031], [3.039, 4.338, 10.086], [-0.001, 4.342, 10.083], [-3.038, 4.342, 10.075], [-0.002, 10.146, 10.078], [4.563, 7.254, 10.698], [-4.559, 7.251, 10.698], [-1.527, 7.252, 10.729], [1.52, 7.254, 10.743], [-3.048, 5.988, 10.969], [0.004, 0.18, 10.974], [3.058, 5.984, 10.982], [0.0, 2.703, 10.997], [-0.007, 5.981, 10.993], [3.053, 8.515, 10.994], [-3.051, 8.513, 11.008], [-0.011, 8.515, 11.002], [1.647, 7.294, 13.876], [-2.042, 7.28, 14.188], [-0.111, 1.585, 14.26], [4.134, 4.907, 14.292], [-4.343, 4.817, 14.393], [-0.353, 4.738, 14.542], [-0.225, 9.019, 14.655], [1.936, 5.308, 15.41], [3.902, 7.012, 15.725], [-4.138, 6.939, 15.75], [-0.095, 6.949, 15.896], [1.919, 8.6, 15.956], [1.942, 3.3, 16.958], [-2.03, 3.408, 17.002], [3.906, 4.978, 17.182], [-0.071, 4.937, 17.223], [-0.204, 9.227, 17.158], [-4.156, 4.969, 17.27], [-0.126, 0.769, 17.358], [-2.147, 6.572, 17.419], [1.925, 6.558, 17.597], [-0.093, 2.936, 18.68], [-2.186, 8.773, 18.719], [1.922, 8.813, 18.718], [3.95, 5.196, 19.885], [-4.166, 5.208, 19.915], [-0.126, 5.175, 19.878], [-0.132, 0.962, 20.135], [-2.121, 6.764, 20.13], [1.911, 6.8, 20.146], [-2.126, 2.576, 20.366], [1.903, 2.52, 20.324], [-0.126, 8.369, 20.401], [1.909, 4.747, 21.492], [-0.072, 10.594, 21.586], [-2.176, 4.786, 21.585]]}, "structure_relaxed_in_r2scan": {"lattice_angstrom": [[6.077, 5.808, 0.0], [-6.077, 5.808, 0.0], [1.93, 3.163, 40.138]], "species": ["Sb", "Sb", "Sb", "Ni", "Ni", "Ni", "Sb", "Sb", "Sb", "Ni", "Ni", "Ni", "Ni", "Ni", "Ni", "Sb", "Sb", "Sb", "Sb", "Sb", "Sb", "O", "O", "O", "O", "O", "O", "O", "O", "Ga", "Ga", "Ga", "Ga", "Ga", "Ga", "Ga", "Ga", "O", "O", "O", "O", "O", "O", "O", "O", "Ga", "Ga", "Ga", "Ga", "Ga", "Ga", "Ga", "Ga", "O", "O", "O", "O", "O", "O", "O", "O", "O", "O", "O", "O", "O", "O", "O", "O", "Ga", "Ga", "Ga", "Ga", "Ga", "Ga", "Ga", "Ga", "O", "O", "O", "O", "O", "O", "O", "O", "Ga", "Ga", "Ga", "Ga", "Ga", "Ga", "Ga", "Ga", "O", "O", "O", "O", "O", "O", "O", "O", "O", "O", "O", "O", "O", "O", "O", "O", "Ga", "Ga", "Ga", "Ga", "Ga", "Ga", "Ga", "Ga", "O", "O", "O", "O", "O", "O", "O", "O", "Ga", "Ga", "Ga", "Ga", "Ga", "Ga", "Ga", "Ga", "O", "O", "O", "O", "O", "O", "O", "O", "O", "O", "O", "O", "O", "O", "O", "O", "Ga", "Ga", "Ga", "Ga", "Ga", "Ga", "Ga", "Ga", "O", "O", "O", "O", "O", "O", "O", "O", "Ga", "Ga", "Ga", "Ga", "Ga", "Ga", "Ga", "Ga", "O", "O", "O", "O", "O", "O", "O", "O", "Sb", "Sb", "Sb", "Sb", "Sb", "Sb", "Ni", "Ni", "Ni", "Ni", "Ni", "Ni", "Sb", "Sb", "Ni", "Ni", "Sb", "Ni", "Sb", "Sb", "Sb", "Ni", "Ni", "Ni", "Sb", "Sb", "Sb", "Ni", "Ni", "Ni", "Sb", "Sb", "Sb", "Ni", "Ni", "Ni"], "cartesian_positions_angstrom": [[-0.015, 3.768, -17.406], [4.041, 3.779, -17.244], [1.994, 9.587, -17.254], [-0.022, 11.212, -17.138], [-2.05, 5.444, -17.086], [2.011, 5.448, -17.075], [-4.076, 6.994, -16.967], [4.037, 6.996, -16.976], [-0.014, 7.058, -16.812], [1.957, 3.422, -15.768], [-1.995, 3.419, -15.776], [-0.018, 9.19, -15.553], [-0.021, 5.059, -15.246], [-4.079, 7.125, -14.485], [4.027, 7.126, -14.495], [6.049, 5.64, -14.481], [2.218, 5.489, -14.235], [-2.258, 5.494, -14.252], [2.135, 8.784, -14.106], [-2.172, 8.777, -14.101], [-0.022, 2.848, -13.932], [1.539, 1.678, -10.976], [-1.541, 1.677, -10.976], [-1.506, 7.49, -10.961], [1.538, 4.212, -10.954], [1.505, 7.491, -10.958], [-1.542, 4.213, -10.956], [-1.505, 10.013, -10.934], [1.505, 10.012, -10.933], [-0.002, 2.944, -10.781], [3.046, 2.941, -10.714], [-3.047, 2.941, -10.711], [-0.001, 8.748, -10.675], [-1.521, 5.851, -10.065], [1.519, 5.85, -10.063], [-4.558, 5.858, -10.066], [4.557, 5.858, -10.066], [-0.001, 5.864, -9.012], [-3.04, 5.868, -9.01], [-0.0, 0.063, -9.011], [3.038, 5.867, -9.009], [-0.001, 2.919, -8.861], [3.043, 2.917, -8.819], [-3.044, 2.917, -8.816], [-0.0, 8.723, -8.791], [1.508, 2.948, -7.82], [-1.509, 2.947, -7.819], [-1.526, 8.758, -7.781], [1.524, 8.757, -7.779], [-0.001, 5.76, -7.056], [-3.038, 5.763, -7.055], [3.037, 5.763, -7.055], [-0.0, 11.577, -7.055], [1.517, 4.561, -6.964], [-1.518, 4.56, -6.963], [4.556, 4.569, -6.947], [-4.557, 4.568, -6.946], [-4.562, 7.158, -6.871], [4.561, 7.157, -6.871], [-1.523, 7.148, -6.862], [1.521, 7.146, -6.861], [-3.038, 5.97, -5.038], [-0.0, 0.164, -5.037], [0.0, 5.968, -5.039], [3.038, 5.97, -5.038], [-3.038, 8.578, -4.931], [0.0, 2.77, -4.931], [0.0, 8.578, -4.931], [3.038, 8.578, -4.931], [-1.519, 7.369, -4.864], [1.519, 1.561, -4.864], [1.519, 7.369, -4.864], [-1.519, 1.561, -4.864], [-3.038, 4.38, -4.054], [0.0, 10.188, -4.054], [0.0, 4.38, -4.054], [3.038, 4.38, -4.054], [-1.519, 4.423, -3.02], [-4.557, 4.423, -3.02], [1.519, 4.423, -3.02], [4.557, 4.423, -3.02], [-1.519, 7.234, -2.931], [-4.557, 7.234, -2.931], [1.519, 7.234, -2.931], [4.557, 7.234, -2.931], [0.0, 7.276, -1.897], [-3.038, 7.276, -1.897], [3.038, 7.276, -1.897], [0.0, 1.469, -1.897], [-1.519, 4.288, -1.087], [1.519, 10.096, -1.087], [1.519, 4.288, -1.087], [-1.519, 10.096, -1.087], [0.0, 3.079, -1.02], [-3.038, 3.079, -1.02], [3.038, 3.079, -1.02], [0.0, 8.886, -1.02], [0.0, 5.69, -0.913], [-3.038, 5.69, -0.913], [3.038, 5.69, -0.913], [0.0, 11.498, -0.913], [-1.519, 4.504, 0.913], [-4.557, 4.504, 0.913], [1.519, 4.504, 0.913], [4.557, 4.504, 0.913], [-1.519, 7.116, 1.02], [-4.557, 7.116, 1.02], [1.519, 7.116, 1.02], [4.557, 7.116, 1.02], [0.0, 5.907, 1.087], [-3.038, 5.907, 1.087], [3.038, 5.907, 1.087], [0.0, 0.099, 1.087], [-1.519, 2.918, 1.897], [1.519, 8.726, 1.897], [1.519, 2.918, 1.897], [-1.519, 8.726, 1.897], [0.0, 2.961, 2.931], [-3.038, 2.961, 2.931], [3.038, 2.961, 2.931], [0.0, 8.769, 2.931], [0.0, 5.772, 3.02], [-3.038, 5.772, 3.02], [3.038, 5.772, 3.02], [0.0, 11.58, 3.02], [1.519, 5.814, 4.054], [-1.519, 5.814, 4.054], [4.557, 5.814, 4.054], [-4.557, 5.814, 4.054], [0.0, 2.826, 4.864], [3.038, 8.634, 4.864], [-3.038, 8.634, 4.864], [0.0, 8.634, 4.864], [1.519, 1.616, 4.931], [-1.519, 1.616, 4.931], [-1.519, 7.424, 4.931], [1.519, 7.424, 4.931], [1.518, 4.226, 5.043], [-1.52, 4.226, 5.041], [-1.521, 10.033, 5.041], [1.518, 10.032, 5.039], [0.003, 3.049, 6.862], [3.044, 3.046, 6.866], [-3.038, 3.041, 6.868], [0.005, 8.847, 6.871], [0.004, 11.433, 6.951], [-3.034, 5.631, 6.957], [3.039, 5.631, 6.958], [0.003, 5.636, 6.964], [-1.516, 4.434, 7.058], [4.56, 4.43, 7.058], [1.521, 4.435, 7.059], [-4.553, 4.428, 7.058], [0.002, 1.438, 7.78], [-3.028, 7.248, 7.798], [3.03, 7.246, 7.805], [0.005, 7.249, 7.82], [4.563, 7.279, 8.805], [-4.557, 7.282, 8.803], [-1.519, 7.279, 8.836], [1.522, 7.276, 8.847], [-1.52, 4.333, 9.014], [-1.515, 10.135, 9.014], [1.521, 4.333, 9.016], [1.52, 10.134, 9.016], [3.041, 4.341, 10.067], [0.0, 4.348, 10.067], [-3.037, 4.344, 10.072], [0.001, 10.148, 10.073], [4.565, 7.258, 10.694], [-4.559, 7.258, 10.692], [-1.526, 7.256, 10.741], [1.524, 7.257, 10.756], [-3.052, 5.993, 10.943], [0.003, 0.187, 10.942], [3.06, 5.985, 10.95], [0.004, 2.708, 10.961], [-0.005, 5.984, 10.964], [3.061, 8.519, 10.974], [-3.053, 8.519, 10.976], [-0.008, 8.519, 10.979], [1.687, 7.266, 13.896], [-2.052, 7.273, 14.166], [-0.101, 1.59, 14.233], [4.127, 4.862, 14.357], [-4.318, 4.822, 14.363], [-0.359, 4.704, 14.532], [-0.193, 9.017, 14.621], [1.914, 5.264, 15.4], [3.931, 6.997, 15.72], [-4.13, 6.922, 15.751], [-0.109, 6.934, 15.872], [1.945, 8.61, 15.949], [1.942, 3.275, 16.974], [-2.032, 3.379, 17.035], [3.905, 4.955, 17.184], [-0.078, 4.907, 17.207], [-0.202, 9.211, 17.116], [-4.162, 4.96, 17.296], [-0.126, 0.773, 17.333], [-2.132, 6.566, 17.398], [1.913, 6.558, 17.546], [-0.084, 2.921, 18.702], [-2.176, 8.759, 18.722], [1.931, 8.786, 18.729], [3.954, 5.173, 19.886], [-4.165, 5.195, 19.918], [-0.121, 5.152, 19.885], [-0.136, 0.958, 20.157], [-2.109, 6.761, 20.127], [1.912, 6.776, 20.135], [-2.134, 2.566, 20.364], [1.912, 2.51, 20.348], [-0.11, 8.373, 20.386], [1.923, 4.74, 21.489], [-0.059, 10.584, 21.573], [-2.19, 4.772, 21.561]]}}], "notes_on_the_results": {"notes": ["the search could add or remove atoms at the chemical potentials given, as if from a reservoir, and the interface energy includes what that gained; had the two crystals been their only source, with pure elements left over, the same cells would give 1.39 J/m², or less if those elements reacted in turn", "the valence edge is the highest level on the k-mesh, without spin–orbit coupling, so the gap and the hole barrier may be a little over this method's converged values"]}, "run_times": ["structure search with the learned potential PET-MAD, 4 runs (214 to 217 atoms): 768 to 1,237 s each on 16 vCPUs (AMD EPYC, Intel Xeon).", "r²SCAN relaxation, 3 runs (214 to 217 atoms): 410 to 903 s each on 16 vCPUs (AMD EPYC).", "r²SCAN single point (214 atoms): 453 s on 60 vCPUs (AMD EPYC).", "r²SCAN single point, 2 runs (217 atoms): 237 to 246 s each on 60 vCPUs (AMD EPYC)."]}